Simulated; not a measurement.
{"material": "monolayer SnS₂ on Td-WTe₂", "family": "contacts to monolayer semiconductors", "design": {"channel": "SnS2", "contact": "Td-WTe2", "face": null}, "system": "monolayer SnS₂ on Td-WTe₂", "channel": "SnS₂", "contact": "Td-WTe₂", "contact_structure": "Td, of 1T′ sheets", "contact_face": "(001)", "method": "One unstrained sheet on a slab of the contact, relaxed in r²SCAN+rVV10 by our DFT code, with 0.1 eV of Gaussian smearing, from a structure that the learned potential PET-MAD had chosen and relaxed. The free sheet's HSE06 band edges, with spin–orbit shifts from r²SCAN in VASP, are placed by the electrostatic potential at the sheet's innermost atoms. The values are the cells' weighted mean.", "check_against_measurements": {"summary": "Against published spectra of 18 monolayers on clean conductors (such as those of Bruix et al.), hole barriers were 0.20 eV off (root mean square, and 0.64 at worst), and the change from one channel to another 0.13 eV off, while three monolayer transistors' electron barriers (Xing et al. and Liu et al.) were 0.16 to 0.63 eV under the calculated ones. The change from one contact to another is much less sure: in those spectra it was 0.23 eV off, no better than predicting no change (0.20), and in devices, mostly of thicker flakes that were calculated as one sheet, it was 0.34 eV off against 0.42, a gain that rests on one laboratory's series, with only 5 of 14 large calculated changes measured at half their size or more. One more measured contact gave no result, as its relaxation didn't settle. A later comparison, with one spectrum each of MoSSe, WSSe, PtTe₂, phosphorene, arsenene and PbI₂ (such as that of Sakano et al.), was worse: their hole barriers were 0.38 eV off (0.73 for phosphorene), and a change of channel 0.41 eV, against 0.73 for predicting none. Beyond those, only the dichalcogenides of Mo and W, PtSe₂, InSe and GaSe were compared. The other properties, the metallic compounds and most of the other contacts weren't.", "properties": {"electron barrier": {"bar": "missed, with an error of 0.23 eV in a change of contact in spectra, against 0.20 for predicting no change, though it met the bar in devices and, over all the spectra, for a change of channel", "least_change_taken_as_resolved": "0.45 eV"}, "hole barrier": {"bar": "missed, with an error of 0.23 eV in a change of contact in spectra, against 0.20 for predicting no change, though it met the bar in devices and, over all the spectra, for a change of channel", "least_change_taken_as_resolved": "0.45 eV"}}, "failed": {"a barrier's change between two contacts, against spectra": "an error in a change of 0.23 eV, against a bar of 0.40 and 0.20 for predicting no change, though it beat that against devices"}}, "limits": "This is an ideal, clean and static contact to an undoped sheet, unlike a metal that is evaporated straight onto one. The free sheet's edges are moved rigidly, which leaves out the contact's screening of the gap and the mixing of their states. Barriers read from transistors can be far lower. Only pure Fe, Co and Ni have spin, and no charge density wave is looked for, though a contact's free top layer can relax into one. The sheet can shift one thin slab's work function by up to about 0.3 eV.", "definitions": "The electron barrier is the sheet's conduction edge less the Fermi level, and the hole barrier the Fermi level less its valence edge. The spacing is between the two facing planes of atoms. The work of separation parts the two without letting either relax.", "free_sheet": {"structure": "1T", "lattice_A": [3.655, 3.655], "ionisation_energy_eV": 7.399, "electron_affinity_eV": 4.935}, "values": {"electron_barrier_eV": 0.26, "hole_barrier_eV": 2.203, "work_function_of_slab_underside_eV": 4.678, "vacuum_level_change_on_adding_sheet_eV": 0.523, "rigid_work_of_separation_J_per_m2": 0.233, "spacing_between_outer_planes_A": 3.434}, "cells": [{"contact_thickness": "2 layers", "contact_strains": [0.029, -0.0272], "area_A2": 219.84, "weight": 1, "values": {"electron_barrier_eV": 0.26, "hole_barrier_eV": 2.203, "work_function_of_slab_underside_eV": 4.678, "vacuum_level_change_on_adding_sheet_eV": 0.523, "rigid_work_of_separation_J_per_m2": 0.233, "spacing_between_outer_planes_A": 3.434}, "largest_force_eV_per_A": 0.032, "structure_from_learned_potential": {"cell_A": [[-1.828, 9.496, 0.0], [-21.931, -6.331, 0.0], [0.0, 0.0, 31.975]], "symbols": ["Sn", "S", "S", "Sn", "S", "S", "Sn", "S", "S", "Sn", "S", "S", "Sn", "S", "S", "Sn", "S", "S", "Sn", "S", "S", "Sn", "S", "S", "Sn", "S", "S", "Sn", "S", "S", "Sn", "S", "S", "Sn", "S", "S", "Sn", "S", "S", "Sn", "S", "S", "Sn", "S", "S", "Sn", "S", "S", "Sn", "S", "S", "Sn", "S", "S", "Sn", "S", "S", "Te", "Te", "Te", "Te", "Te", "Te", "Te", "Te", "Te", "Te", "Te", "Te", "Te", "Te", "Te", "Te", "Te", "Te", "Te", "Te", "W", "W", "W", "W", "W", "W", "W", "W", "W", "W", "W", "W", "W", "W", "W", "W", "W", "W", "W", "W", "Te", "Te", "Te", "Te", "Te", "Te", "Te", "Te", "Te", "Te", "Te", "Te", "Te", "Te", "Te", "Te", "Te", "Te", "Te", "Te", "Te", "Te", "Te", "Te", "Te", "Te", "Te", "Te", "Te", "Te", "Te", "Te", "Te", "Te", "Te", "Te", "Te", "Te", "Te", "Te", "W", "W", "W", "W", "W", "W", "W", "W", "W", "W", "W", "W", "W", "W", "W", "W", "W", "W", "W", "W", "Te", "Te", "Te", "Te", "Te", "Te", "Te", "Te", "Te", "Te", "Te", "Te", "Te", "Te", "Te", "Te", "Te", "Te", "Te", "Te"], "positions_A": [[-41.633, -1.22, 23.502], [-41.616, 0.905, 24.953], [-39.842, -0.152, 22.008], [-43.449, 1.939, 23.494], [-43.441, 4.054, 24.959], [-41.641, 3.017, 22.002], [-37.972, -1.212, 23.424], [-37.94, 0.906, 24.876], [-36.182, -0.163, 21.882], [-39.801, 1.962, 23.465], [-39.768, 4.08, 24.898], [-38.002, 3.0, 21.91], [-41.631, 5.122, 23.469], [-41.601, 7.231, 24.928], [-39.837, 6.174, 21.941], [-34.319, -1.207, 23.331], [-34.303, 0.897, 24.79], [-32.485, -0.16, 21.834], [-36.152, 1.956, 23.358], [-36.127, 4.073, 24.81], [-34.337, 3.003, 21.858], [-37.974, 5.121, 23.374], [-37.944, 7.232, 24.835], [-36.163, 6.181, 21.864], [-32.481, 1.945, 23.317], [-32.491, 4.049, 24.782], [-30.637, 2.99, 21.852], [-34.314, 5.12, 23.325], [-34.311, 7.229, 24.78], [-32.477, 6.161, 21.839], [-28.819, 1.94, 23.359], [-28.852, 4.037, 24.831], [-26.958, 2.997, 21.92], [-30.655, 5.103, 23.342], [-30.676, 7.207, 24.808], [-28.791, 6.146, 21.91], [-32.48, 8.273, 23.32], [-32.493, 10.376, 24.786], [-30.611, 9.318, 21.884], [-25.17, 1.93, 23.454], [-25.197, 4.04, 24.921], [-23.312, 2.991, 22.036], [-26.988, 5.093, 23.418], [-27.025, 7.201, 24.889], [-25.132, 6.159, 21.99], [-28.816, 8.264, 23.395], [-28.855, 10.373, 24.862], [-26.971, 9.325, 21.953], [-21.51, 1.936, 23.515], [-21.516, 4.056, 24.974], [-19.708, 3.004, 22.009], [-23.338, 5.109, 23.506], [-23.352, 7.218, 24.958], [-21.517, 6.163, 22.012], [-25.172, 8.266, 23.474], [-25.192, 10.369, 24.945], [-23.343, 9.322, 22.02], [0.058, -0.036, 18.516], [-2.649, 2.232, 18.61], [-5.34, 4.449, 18.606], [-8.971, -0.605, 18.618], [-8.146, 6.607, 18.514], [-11.792, 1.531, 18.518], [-15.357, -3.505, 18.591], [-14.484, 3.809, 18.603], [-18.176, -1.342, 18.527], [-20.841, 0.996, 18.648], [-2.107, 5.863, 18.038], [-4.948, 8.075, 17.936], [-5.805, 0.812, 18.04], [-11.323, 5.251, 18.005], [-8.556, 2.995, 17.909], [-12.156, -2.056, 18.02], [-17.67, 2.372, 18.052], [-14.991, 0.143, 17.922], [-18.608, -4.928, 17.949], [-21.385, -2.658, 18.043], [-22.556, 1.519, 16.628], [-1.747, 0.691, 16.59], [-4.389, 2.848, 16.618], [-8.123, -2.175, 16.588], [-7.043, 5.007, 16.594], [-10.681, -0.069, 16.606], [-16.245, 4.398, 16.608], [-13.612, 2.252, 16.589], [-17.084, -2.933, 16.6], [-20.006, -0.595, 16.623], [-21.009, -4.92, 16.418], [-1.738, 3.574, 16.407], [-4.379, 5.732, 16.416], [-8.04, 0.661, 16.386], [-5.487, -1.437, 16.386], [-10.953, 2.982, 16.398], [-14.424, -2.206, 16.402], [-13.615, 5.148, 16.386], [-17.367, 0.124, 16.397], [-19.915, 2.24, 16.408], [-3.003, 7.835, 15.103], [-4.02, 0.551, 15.002], [-6.674, 2.736, 15.008], [-10.376, -2.32, 14.979], [-9.441, 4.983, 15.083], [-13.059, -0.095, 15.088], [-18.548, 4.299, 15.015], [-15.892, 2.104, 15.004], [-19.492, -2.929, 15.107], [-22.251, -0.73, 15.005], [-21.741, 2.975, 14.503], [-0.779, 1.991, 14.41], [-3.485, 4.178, 14.41], [-7.186, -0.907, 14.359], [-6.189, 6.454, 14.486], [-9.864, 1.384, 14.477], [-13.541, -3.759, 14.393], [-12.662, 3.554, 14.398], [-16.248, -1.481, 14.487], [-19.074, 0.66, 14.382], [-1.584, 6.827, 11.17], [-2.498, -0.454, 11.17], [-5.239, 1.762, 11.17], [-10.722, 6.194, 11.17], [-7.981, 3.978, 11.17], [-11.636, -1.087, 11.17], [-17.119, 3.345, 11.17], [-14.377, 1.129, 11.17], [-18.032, -3.936, 11.17], [-20.774, -1.72, 11.17], [-21.252, -5.389, 10.559], [-2.062, 3.158, 10.559], [-4.803, 5.374, 10.559], [-8.458, 0.309, 10.559], [-7.544, 7.589, 10.559], [-11.2, 2.525, 10.559], [-14.855, -2.54, 10.559], [-13.941, 4.74, 10.559], [-17.596, -0.324, 10.559], [-20.338, 1.892, 10.559], [-2.596, 8.432, 9.188], [-3.509, 1.152, 9.188], [-6.251, 3.368, 9.188], [-9.906, -1.697, 9.188], [-8.992, 5.584, 9.188], [-12.647, 0.519, 9.188], [-16.302, -4.546, 9.188], [-15.389, 2.734, 9.188], [-19.044, -2.33, 9.188], [-21.785, -0.114, 9.188], [-2.523, 5.525, 8.977], [-5.265, 7.741, 8.977], [-6.179, 0.46, 8.977], [-11.661, 4.892, 8.977], [-8.92, 2.676, 8.977], [-12.575, -2.389, 8.977], [-18.058, 2.043, 8.977], [-15.317, -0.173, 8.977], [-18.972, -5.238, 8.977], [-21.713, -3.022, 8.977], [-22.247, 2.254, 7.598], [-1.229, 1.304, 7.598], [-3.971, 3.52, 7.598], [-7.626, -1.545, 7.598], [-6.712, 5.736, 7.598], [-10.367, 0.671, 7.598], [-15.85, 5.102, 7.598], [-13.109, 2.887, 7.598], [-16.764, -2.178, 7.598], [-19.505, 0.038, 7.598], [-3.538, 7.127, 7.0], [-4.451, -0.154, 7.0], [-7.193, 2.062, 7.0], [-10.848, -3.002, 7.0], [-9.934, 4.278, 7.0], [-13.589, -0.787, 7.0], [-19.072, 3.645, 7.0], [-16.331, 1.429, 7.0], [-19.986, -3.636, 7.0], [-22.727, -1.42, 7.0]]}, "structure_after_dft": {"cell_A": [[-1.828, 9.496, 0.0], [-21.931, -6.331, 0.0], [0.0, 0.0, 31.975]], "symbols": ["Sn", "S", "S", "Sn", "S", "S", "Sn", "S", "S", "Sn", "S", "S", "Sn", "S", "S", "Sn", "S", "S", "Sn", "S", "S", "Sn", "S", "S", "Sn", "S", "S", "Sn", "S", "S", "Sn", "S", "S", "Sn", "S", "S", "Sn", "S", "S", "Sn", "S", "S", "Sn", "S", "S", "Sn", "S", "S", "Sn", "S", "S", "Sn", "S", "S", "Sn", "S", "S", "Te", "Te", "Te", "Te", "Te", "Te", "Te", "Te", "Te", "Te", "Te", "Te", "Te", "Te", "Te", "Te", "Te", "Te", "Te", "Te", "W", "W", "W", "W", "W", "W", "W", "W", "W", "W", "W", "W", "W", "W", "W", "W", "W", "W", "W", "W", "Te", "Te", "Te", "Te", "Te", "Te", "Te", "Te", "Te", "Te", "Te", "Te", "Te", "Te", "Te", "Te", "Te", "Te", "Te", "Te", "Te", "Te", "Te", "Te", "Te", "Te", "Te", "Te", "Te", "Te", "Te", "Te", "Te", "Te", "Te", "Te", "Te", "Te", "Te", "Te", "W", "W", "W", "W", "W", "W", "W", "W", "W", "W", "W", "W", "W", "W", "W", "W", "W", "W", "W", "W", "Te", "Te", "Te", "Te", "Te", "Te", "Te", "Te", "Te", "Te", "Te", "Te", "Te", "Te", "Te", "Te", "Te", "Te", "Te", "Te"], "positions_A": [[-41.633, -1.22, 23.468], [-41.612, 0.903, 24.926], [-39.845, -0.153, 21.975], [-43.451, 1.94, 23.472], [-43.439, 4.057, 24.936], [-41.645, 3.015, 21.984], [-37.971, -1.214, 23.38], [-37.933, 0.903, 24.836], [-36.184, -0.165, 21.843], [-39.8, 1.959, 23.43], [-39.762, 4.079, 24.868], [-38.01, 2.999, 21.879], [-41.631, 5.122, 23.44], [-41.597, 7.233, 24.896], [-39.843, 6.169, 21.91], [-34.32, -1.209, 23.28], [-34.297, 0.896, 24.74], [-32.487, -0.165, 21.785], [-36.151, 1.953, 23.309], [-36.122, 4.069, 24.769], [-34.342, 3.003, 21.81], [-37.975, 5.119, 23.337], [-37.94, 7.233, 24.796], [-36.17, 6.177, 21.827], [-32.482, 1.943, 23.256], [-32.488, 4.046, 24.731], [-30.636, 2.992, 21.802], [-34.315, 5.117, 23.277], [-34.31, 7.228, 24.734], [-32.48, 6.16, 21.798], [-28.822, 1.939, 23.308], [-28.855, 4.035, 24.785], [-26.957, 2.995, 21.884], [-30.655, 5.102, 23.285], [-30.677, 7.203, 24.761], [-28.789, 6.148, 21.865], [-32.482, 8.271, 23.27], [-32.495, 10.376, 24.737], [-30.611, 9.318, 21.842], [-25.172, 1.93, 23.417], [-25.202, 4.041, 24.887], [-23.314, 2.994, 22.012], [-26.992, 5.094, 23.373], [-27.029, 7.2, 24.851], [-25.132, 6.163, 21.958], [-28.819, 8.264, 23.35], [-28.861, 10.373, 24.823], [-26.968, 9.328, 21.922], [-21.513, 1.938, 23.489], [-21.516, 4.058, 24.948], [-19.712, 3.003, 21.987], [-23.342, 5.109, 23.474], [-23.355, 7.218, 24.933], [-21.522, 6.165, 21.99], [-25.173, 8.267, 23.44], [-25.195, 10.368, 24.916], [-23.34, 9.325, 21.999], [0.081, 0.019, 18.461], [-2.666, 2.228, 18.473], [-5.397, 4.462, 18.468], [-9.039, -0.628, 18.455], [-8.149, 6.664, 18.459], [-11.774, 1.58, 18.461], [-15.424, -3.477, 18.453], [-14.516, 3.808, 18.467], [-18.18, -1.274, 18.472], [-20.917, 0.975, 18.477], [-2.184, 5.917, 17.871], [-4.931, 8.135, 17.869], [-5.844, 0.856, 17.863], [-11.321, 5.276, 17.855], [-8.578, 3.063, 17.848], [-12.231, -2.002, 17.855], [-17.714, 2.426, 17.871], [-14.973, 0.208, 17.865], [-18.629, -4.852, 17.874], [-21.377, -2.633, 17.88], [-22.68, 1.608, 16.507], [-1.674, 0.664, 16.502], [-4.411, 2.881, 16.505], [-8.062, -2.196, 16.485], [-7.152, 5.094, 16.496], [-10.796, 0.016, 16.49], [-16.275, 4.442, 16.497], [-13.537, 2.231, 16.502], [-17.197, -2.834, 16.5], [-19.938, -0.612, 16.516], [-20.929, -4.974, 16.289], [-1.74, 3.571, 16.295], [-4.483, 5.794, 16.288], [-8.132, 0.719, 16.274], [-5.398, -1.49, 16.282], [-10.873, 2.93, 16.277], [-14.528, -2.134, 16.276], [-13.615, 5.146, 16.279], [-17.271, 0.077, 16.292], [-20.014, 2.303, 16.291], [-3.049, 7.817, 14.95], [-3.966, 0.538, 14.946], [-6.702, 2.751, 14.941], [-10.36, -2.326, 14.933], [-9.446, 4.958, 14.935], [-13.101, -0.108, 14.939], [-18.581, 4.322, 14.948], [-15.84, 2.1, 14.949], [-19.499, -2.951, 14.953], [-22.236, -0.736, 14.958], [-21.774, 2.946, 14.321], [-0.756, 2.003, 14.322], [-3.495, 4.22, 14.323], [-7.15, -0.85, 14.305], [-6.239, 6.434, 14.315], [-9.893, 1.36, 14.304], [-13.549, -3.71, 14.311], [-12.638, 3.57, 14.313], [-16.295, -1.492, 14.315], [-19.034, 0.725, 14.326], [-1.584, 6.827, 11.31], [-2.498, -0.454, 11.31], [-5.239, 1.762, 11.31], [-10.722, 6.194, 11.31], [-7.981, 3.978, 11.31], [-11.636, -1.087, 11.31], [-17.119, 3.345, 11.31], [-14.377, 1.129, 11.31], [-18.032, -3.936, 11.31], [-20.774, -1.72, 11.31], [-21.252, -5.389, 10.68], [-2.062, 3.158, 10.68], [-4.803, 5.374, 10.68], [-8.458, 0.309, 10.68], [-7.544, 7.589, 10.68], [-11.2, 2.525, 10.68], [-14.855, -2.54, 10.68], [-13.941, 4.74, 10.68], [-17.596, -0.324, 10.68], [-20.338, 1.892, 10.68], [-2.596, 8.432, 9.34], [-3.509, 1.152, 9.34], [-6.251, 3.368, 9.34], [-9.906, -1.697, 9.34], [-8.992, 5.584, 9.34], [-12.647, 0.519, 9.34], [-16.302, -4.546, 9.34], [-15.389, 2.734, 9.34], [-19.044, -2.33, 9.34], [-21.785, -0.114, 9.34], [-2.523, 5.525, 9.121], [-5.265, 7.741, 9.121], [-6.179, 0.46, 9.121], [-11.661, 4.892, 9.121], [-8.92, 2.676, 9.121], [-12.575, -2.389, 9.121], [-18.058, 2.043, 9.121], [-15.317, -0.173, 9.121], [-18.972, -5.238, 9.121], [-21.713, -3.022, 9.121], [-22.247, 2.254, 7.764], [-1.229, 1.304, 7.764], [-3.971, 3.52, 7.764], [-7.626, -1.545, 7.764], [-6.712, 5.736, 7.764], [-10.367, 0.671, 7.764], [-15.85, 5.102, 7.764], [-13.109, 2.887, 7.764], [-16.764, -2.178, 7.764], [-19.505, 0.038, 7.764], [-3.538, 7.127, 7.156], [-4.451, -0.154, 7.156], [-7.193, 2.062, 7.156], [-10.848, -3.002, 7.156], [-9.934, 4.278, 7.156], [-13.589, -0.787, 7.156], [-19.072, 3.645, 7.156], [-16.331, 1.429, 7.156], [-19.986, -3.636, 7.156], [-22.727, -1.42, 7.156]]}}], "notes_on_the_results": {"notes": ["in the slab's own method the sheet's conduction edge lies at +0.03 eV from the Fermi level, so with 0.1 eV of smearing electrons enter that band and hold the Fermi level there; the electron barrier uses HSE06's edge with its spin–orbit shift, which lies at +0.23 eV from that one"]}, "run_times": ["starting structure from the learned potential PET-MAD (177 atoms): 79 s on 16 vCPUs (AMD EPYC).", "r²SCAN+rVV10 relaxation in our DFT code (177 atoms): 2,802 s on 60 vCPUs (AMD EPYC).", "r²SCAN+rVV10 single point in our DFT code (177 atoms): 452 s on 60 vCPUs (Intel Xeon).", "r²SCAN+rVV10 single points on the whole and its two parts in our DFT code (177 atoms): 402 s on 60 vCPUs (AMD EPYC)."]}